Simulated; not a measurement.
{"formula": "Na4CuAgAs2", "space_group": "C2/m", "property": "refractive index and optical absorption", "method": {"name": "r²SCAN by independent particles, moved to HSE06's gap, without excitons, local fields, phonons or spin–orbit coupling", "program": "dft", "known_error": "In our tests on 54 crystals with direct gaps over 1.2 eV, it missed the refractive index measured below the gap by 3% on average, while Abbe numbers were about a quarter too high, and absorption near the edge was often only half the measured."}, "notes": ["The onsets share the error of HSE06's gap. In our tests on 80 compounds of Cu or Ag, HSE06 missed the measured gap by 0.35 eV on average, and was usually too narrow.", "Coordinates of k are in the reciprocal axes of the conventional cell."], "values": {"refractive_index_at_long_wavelengths": 3.03, "electronic_permittivity": 9.19, "refractive_index_at_589_nm": 3.04, "refractive_index_at_589_nm_by_polarisation": {"perpendicular to the ab plane": 2.84, "along b": 3.01, "along a": 4.04}, "birefringence_at_long_wavelengths": 0.781, "birefringence_at_589_nm": 1.195, "abbe_number": null, "onset_of_direct_absorption_at_1_per_μm_eV": 1.6, "onset_above_band_gap_eV": 0.28, "onset_of_direct_absorption_at_10_per_μm_eV": 1.74, "direct_absorption_at_589_nm_per_μm": 29, "efficiency_of_an_ideal_solar_cell_0.5_μm_thick_by_direct_absorption_percent": 27.7}, "structure": {"cell": {"a": 7.283, "b": 8.793, "c": 5.416, "beta": 92.4}, "sites": [["Na", "8j", 0.1441, 0.3243, 0.2491], ["Cu", "2a", 0, 0, 0], ["Ag", "2c", 0, 0, 0.5], ["As", "4i", 0.2765, 0, 0.233]], "relaxed_in": "r²SCAN", "starting_structure": "a calculated one from the Open Quantum Materials Database"}, "ground_state": {"method": "r²SCAN", "program": "dft", "energy_above_hull_meV_per_atom": 0, "magnetic_order": "none"}, "notes_on_the_results": {"notes": ["Every transition is moved up by 0.30 eV, which makes the least direct gap 1.32 eV, as in HSE06. That is also its band gap.", "The transition across r²SCAN's least direct gap, at the zone-boundary point k = (0, 1, 0), is weak: its Kane energy 2|p|²/m is 0.77 eV, as a mean over polarisations. The first transition at that point whose mean Kane energy is 1 eV or more lies 0.36 eV higher.", "Some polarisation reaches 1 per μm at 1.35 eV, and at 1.90 eV all of them do, a spread of 0.55 eV. The first polarisation lies along b and the last along a, 90° apart.", "Up to 8 eV, the mean ε₂, smoothed by 0.1 eV, has peaks of 10 at 1.9 eV and 12 at 3.3 eV.", "Light of 589 nm lies above the direct gap, so the index there is the real part of a complex one, which we haven't tested and which can change fast with the wavelength. The mean index doesn't rise from 656 nm to 486, where it is 4.08 and 3.47, so it has no Abbe number.", "Sunlight (AM1.5G) offers 35.5 mA/cm² above the band gap of 1.32 eV, of which a film 500 nm thick on a mirror, with no reflection at its front, absorbs 29.6. With only the radiative loss of a perfect absorber with that gap, a film's efficiency would be 27.7%.", "The remaining notes are on the crystal's structure and ground state.", "At its size, the gap in r²SCAN is typically 20 to 40% too narrow, by our tests, and can be under half the real one."]}, "run_times": {"this_property": ["HSE06 single point with band energies (8 atoms, 90 k-points, bands at 6 k-points): 27 s on 16 vCPUs (Intel Xeon).", "r²SCAN single point with independent-particle optics (8 atoms, 180 k-points, 45-point k-mesh for the optics, 86 bands, k·p interpolation between the k-points): 1.9 min on 4 vCPUs (Intel Xeon).", "r²SCAN single point with independent-particle optics (8 atoms, 180 k-points, 1 k-point for the optics, 13 empty bands): 46 s on 4 vCPUs (Intel Xeon).", "Together these used 18 vCPU-minutes."]}}